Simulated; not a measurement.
{"fragment": "Al(CH3O)Cl", "formula": "AlCH3OCl", "face": "D0₂₃-ZrAl₃(110)", "about": "Part of a network of reactions for the thermal atomic layer deposition of ZrAl3 on itself. The slab was cut from the crystal at rev-vdW-DF2's lattice (a = 4.007, c = 17.296 Å), and is 8.6 Å thick, with its lowest 57% of atoms held and Al outermost. In rev-vdW-DF2 it had the lowest surface energy of 26 endings of 5 low-index faces that aren't polar, each in its smallest cell, at chemical potentials midway between those of the film's equilibria with its two neighbouring solids. In rev-vdW-DF2's tests of this slab with Cl, CO and an adatom, a finer k-mesh than the energies' moved an energy of adsorption by up to 0.03 eV (1.9%), a wider cell (where the site was the same) by 0.01 eV (0.7%), and more held layers by 0.05 eV (3.6%), where the percentages are of those energies' mean size. The film is taken to be this form of the crystal, though it may grow in another, or be amorphous.", "method": "Plane-wave PAW DFT. rev-vdW-DF2 made the structures and vibrations, from starts that learned potentials proposed, and r²SCAN+rVV10, optB88-vdW and RPBE are single points on those structures. optB88-vdW is close kin to rev-vdW-DF2, so their agreement shows little, and RPBE has no dispersion, so it binds large fragments too weakly. A star marks what is adsorbed. Each fragment is alone in its cell on a clean face, where a film that grows is crowded and rough. Energies are electronic, with no zero-point energy unless they say so. The slab is Al66Zr18, with its lowest 48 atoms held, in a cell of 1.47 nm² by 25 Å, with a dipole correction. Its k-mesh is 2×2 shifted for structures and 3×3 shifted for energies, which are extrapolated from a Gaussian smearing of 0.2 eV. Each energy had a search for lower electronic states. rev-vdW-DF2's also tested for a magnet, and the other methods have spin only where it found one. Free molecules and solids were relaxed in rev-vdW-DF2 too, in cells and meshes of their own, and each method has one cutoff for them and the slab. Atoms count as bonded within 1.22 times the sum of their covalent radii plus 0.1 Å, and hollows of different stacking aren't told apart. Wavenumbers are with the slab held still, so by the reduced mass the stretch of a bond to one of its atoms is too low, by up to about half where that atom is much the lighter.", "search": "The learned potential PET-MAD relaxed 112 starts, which were made by docking it at random sites. It then tried 64 changes to the lowest. Another learned potential relaxed 144 more starts. DFT relaxed 4 of the proposed structures.", "known_errors": ["Against 9 binding energies of H, O and small molecules on Ru, Rh and Ir, derived from measurements, the mean absolute error was 0.33 eV (29% of the mean size) in rev-vdW-DF2, 0.49 (43%) in r²SCAN+rVV10, 0.33 (29%) in optB88-vdW and 0.29 (25%) in RPBE. In rev-vdW-DF2, all of them were too strong. RPBE's error is mostly that of NH₃ and two alkanes, which it binds too weakly or not at all. In rev-vdW-DF2, 7 differences between them of over 0.2 eV (0.61 on average) were 25% off, and 100% had the right sign. So rev-vdW-DF2 missed our pass mark (0.2 eV and 25%, with differences under 50% off and 85% right in sign). Trends between faces are barely tested. No measured case had a halogen, a precursor or a large ligand, or was on Mo or a compound.", "In all 26 whole reactions that were checked against tabulated enthalpies (of metal halides, carbonyls and RuO₄), all four methods put the way from the gaseous precursor to the film too far uphill, by a mean 1.6 to 1.9 eV a molecule (47% to 57% of the mean size). Their spread doesn't show this error, and how it's shared among the steps is unknown.", "A random 75 early fragments were searched again, about three times as hard and from another seed. In rev-vdW-DF2 that found a state over 0.1 eV lower (3% of a mean formation energy) in 6 of them, by at most 0.8 eV. The larger ones among them had had about 50 to 65 starts on PET-MAD, where later ones have 112."], "first_starts_that_became_something_else_on_PET-MAD": {"AlCl* + CH3O*": 3, "Al(CH3O)* + Cl*": 2}, "formation_energy_eV": {"reaction": "Al(solid) + CH4(g) + H2O(g) + HCl(g) → Al(CH3O)Cl* + 2 H2(g)", "rev-vdW-DF2": -2.48, "r²SCAN+rVV10": -2.51, "optB88-vdW": -2.72, "RPBE": -1.6, "range": "1.12 eV, 48% of their mean size (0.24 eV without RPBE)", "signs": "agree"}, "in_rev-vdW-DF2": {"bonded": "Al to 4 Al and 1 Zr; O to 1 Al", "bonds_to_the_slab_Å": {"Al1–Zr(s)": [2.75], "Al1–Al(s)": [2.82, 2.95, 3.0, 3.14], "O6–Al(s)": [1.9]}, "own_bonds_Å": {"C2–H3": 1.1, "C2–H4": 1.1, "C2–H5": 1.1, "Al1–O6": 1.84, "C2–O6": 1.44, "Al1–Cl7": 2.15}, "bader_charge_e": -0.65, "bader_charges_e": {"Al1": 1.11, "C2": 0.46, "H3": 0.04, "H4": 0.02, "H5": 0.03, "O6": -1.48, "Cl7": -0.82}, "work_function_eV": {"clean": 4.21, "with_it": 4.25}, "d_band_centre_of_the_bonded_atoms_when_clean_eV": 1.24, "largest_move_of_a_slab_atom_Å": 0.2, "poses_and_their_eV_above_it_on_the_structures_mesh": [["Al to 4 Al and 1 Zr; O to 1 Al", 0.0], ["Al to 4 Al and 1 Zr; O to 1 Al", 0.09]], "structure_Å": "Al1 0.00 0.00 1.25; C2 2.57 0.08 2.82; H3 1.93 -0.07 3.70; H4 2.93 1.12 2.80; H5 3.43 -0.60 2.85; O6 1.79 -0.19 1.63; Cl7 -1.01 -0.14 3.14; Zr(s) -0.30 0.14 -1.48; Al(s) -0.78 2.63 0.04; Al(s) -2.81 0.62 0.00; Al(s) 2.42 -0.37 -0.15; Al(s) 0.26 -2.48 -0.34"}, "run_times": ["a search for a fragment's poses with the learned potential PET-MAD (91 atoms): 673 s on 16 vCPUs (Intel Xeon).", "relaxations with a learned potential, and not DFT (91 atoms): 26 s on one shared H100.", "rev-vdW-DF2 relaxation of a slab, 5 runs (84 to 91 atoms): 34 to 227 s each on 16 vCPUs (AMD EPYC, Intel Xeon).", "rev-vdW-DF2 single point on a slab, with a search for lower electronic states, 3 runs (84 to 91 atoms): 63 to 544 s each on 16 vCPUs (AMD EPYC, Intel Xeon).", "r²SCAN+rVV10 single point on a slab, with a search for lower electronic states, 2 runs (84 to 91 atoms): 99 to 294 s each on 16 vCPUs (AMD EPYC, Intel Xeon).", "optB88-vdW single point on a slab, with a search for lower electronic states, 2 runs (84 to 91 atoms): 56 to 85 s each on 16 vCPUs (AMD EPYC, Intel Xeon).", "RPBE single point on a slab, with a search for lower electronic states, 2 runs (84 to 91 atoms): 31 to 61 s each on 16 vCPUs (AMD EPYC).", "rev-vdW-DF2 force constants of an adsorbate by finite differences in the DFT code, 2 runs (91 atoms): 339 to 604 s each on 16 vCPUs (Intel Xeon)."]}